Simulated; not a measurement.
{"formula": "Si3N4", "space_group": "Fd-3m", "property": "relaxed structure and ground state", "method": {"name": "r²SCAN", "program": "ABINIT 10.8.3", "in_general": "The crystal is relaxed with density functional theory in ABINIT, a plane-wave PAW code, using r²SCAN, a meta-GGA functional, with spin. DFT starts from a learned potential's guess (PET-MAD or PET-OMat) where that lies near the starting structure, and from the starting structure too where the guess goes far. A few collinear magnetic orders are tried wherever a moment survives, and the relaxation keeps the starting symmetry unless such an order lowers it. All this is at 0 K, for perfectly ordered crystals, without zero-point energy, spin–orbit coupling, a Hubbard U or long-range dispersion forces. ABINIT's PAW files are the JTH set, which was made with PBE.", "caveats": ["With this program's PAW files, the formation energies of some oxides, nitrides and fluorides lay 0.04 to 0.07 eV per atom from another program's in tests."]}, "structure": {"origin_choice": 2, "cell": {"a": 7.72}, "sites": [["Si", "8a", 0.125, 0.125, 0.125], ["Si", "16d", 0.5, 0.5, 0.5], ["N", "32e", 0.2574, 0.2574, 0.2574]], "relaxed_in": "r²SCAN", "starting_structure": "a calculated one from the Open Quantum Materials Database", "before_relaxation": {"space_group": "Fd-3m", "origin_choice": 2, "cell": {"a": 7.747}, "sites": [["Si", "8a", 0.125, 0.125, 0.125], ["Si", "16d", 0.5, 0.5, 0.5], ["N", "32e", 0.2574, 0.2574, 0.2574]]}}, "values": {"volume_Å3_per_atom": 8.22, "density_g_per_cm3": 4.05, "formation_energy_eV_per_atom": -1.124, "band_gap_eV": 4.03, "least_direct_gap_eV": 4.06, "magnetic_order": "none"}, "notes_on_the_results": {"notes": ["Relaxed Si₃N₄: space group Fd-3m, 14 atoms in the primitive cell, 8.22 Å³ per atom, 4.05 g/cm³", "Neighbours: Si1 has 4 N at 1.77 Å [SiN₄ tetrahedron]. Si2 has 6 N at 1.87 Å [SiN₆ octahedron, angles 86 to 94°]. N has 4 Si (1 at 1.77 and 3 at 1.87 Å). The shortest Si–Si distance is 2.73 Å.", "Formation energy: −1.124 eV per atom, from Si (space group Fd-3m) and N₂ molecules.", "Magnetism: no moments survive from a start with parallel spins.", "Band gap (r²SCAN): 4.03 eV, indirect, from a point near k = (0.33, 0.33, 0) to Γ. The least direct gap is 4.06 eV, at Γ. Here k is in the reciprocal axes of the conventional cell."]}, "run_times": {"this_calculation": ["ABINIT, r²SCAN single point, 2 runs (14 atoms): 38 s (6×6×6 k-mesh) and 55 s (4×4×4 k-mesh, spin-polarised, light settings) on 16 vCPUs (Intel Xeon).", "The learned potential PET-OMat, finite-difference Hessian to precondition DFT's relaxation (14 atoms): 11 s on 4 vCPUs (AMD EPYC).", "ABINIT, r²SCAN relaxation (14 atoms, 4×4×4 k-mesh, 2 steps): 90 s on 16 vCPUs (Intel Xeon).", "ABINIT, r²SCAN single point with band energies (14 atoms, 5×5×5 k-mesh, bands at 44 k-points): 54 s on 16 vCPUs (Intel Xeon).", "Together these used 64 vCPU-minutes."]}}